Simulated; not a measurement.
{"formula": "SrY2S4", "space_group": "Cmcm", "property": "spin–orbit splittings at the band edges", "method": {"name": "r²SCAN with spin–orbit coupling", "program": "dft", "known_error": "In our tests on 11 semiconductors with no atom heavier than tellurium, r²SCAN's split-off energies were typically 5% under the measured ones (in Carrier and Wei, arXiv:cond-mat/0403409), while its gaps are usually too narrow, and its spin splittings have had only one test against measurement (Sakano et al., arXiv:1205.3005)."}, "notes": ["The bands, and so the gap, were made self-consistent with spin–orbit coupling, with no atom moved.", "The crystal has an inversion, which with time reversal keeps every level twofold, so no band's spins are split.", "Coordinates of k are in the reciprocal axes of the conventional cell.", "The remaining notes are on the crystal's structure and ground state.", "The gap in r²SCAN+rVV10 is typically 20 to 30% too narrow, by our tests."], "caution": "The crystal's structure or ground state is in some doubt; see the notes after the results.", "values": {"r²SCAN_gap_without_the_coupling_eV": 1.71, "r²SCAN_gap_with_the_coupling_eV": 1.7, "valence_top_at": "Γ", "conduction_bottom_at": "zone-boundary point k = (0, 1, 0)", "valence_spin_splitting_meV": 0, "valence_spin_splitting_coefficient_α_eV_Å": 0, "conduction_spin_splitting_meV": 0, "conduction_spin_splitting_coefficient_α_eV_Å": 0}, "measured": ["Measured on SrY2S4 (orthorhombic, Pnma): band gap 3.1 eV."], "structure": {"cell": {"a": 3.956, "b": 12.995, "c": 13.351}, "sites": [["Sr", "4c", 0, 0.1124, 0.25], ["Y", "8f", 0, 0.3657, 0.0692], ["S", "4a", 0, 0, 0], ["S", "4c", 0, 0.4491, 0.25], ["S", "8f", 0, 0.2701, 0.615]], "relaxed_in": "r²SCAN+rVV10", "starting_structure": "a calculated one from the Alexandria database"}, "ground_state": {"method": "r²SCAN+rVV10", "program": "dft", "energy_above_hull_meV_per_atom": 15, "magnetic_order": "none"}, "notes_on_the_results": {"notes": ["Without the coupling, neither edge is a threefold level that lies clear of the other bands, so no split-off energy is given.", "The remaining notes are on the crystal's structure and ground state.", "The crystal lies 15 meV per atom above another structure of this formula, one from the Materials Project in space group Pnma."]}, "run_times": {"this_property": ["r²SCAN single point, 2 runs (14 atoms): 8 s (24 k-points) and 19 s (180 k-points) on 4 vCPUs (AMD EPYC).", "r²SCAN single point with band energies (14 atoms, 24 k-points, bands at 82 k-points): 12 s on 16 vCPUs (AMD EPYC).", "r²SCAN single point with band energies, 2 runs (14 atoms, 24 k-points): 11 s (bands at 10 k-points) and 14 s (bands at 21 k-points) on 4 vCPUs (AMD EPYC).", "r²SCAN+SOC single point with band energies (14 atoms, 24 k-points, with a search for the band edges over many further k-points): 12 s on 16 vCPUs (AMD EPYC).", "Together these used 9.9 vCPU-minutes."]}}